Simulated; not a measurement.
{"subject": "Diffusion of Ti along the coincidence interface of Mo(110) with Ru(0001)", "series": ["Solutes and the host's own atoms diffusing along the coincidence interface of Mo(110) with Ru(0001), in which the moving element changes", "Diffusion of Ti along interfaces of Mo (bcc), in which the liner or cap changes"], "method": "Plane-wave PAW r²SCAN, at a cutoff of 450 eV, with no spin–orbit coupling, zero-point energy, tunnelling or entropy. The periodic cell has 154 sites and one defect, 9.5 Å from its images. Its size is fixed, as are the atoms at its second interface, 13.3 Å away through the Mo and 8.7 Å on the other side. The perfect crystal's cell has 128 sites, and meshes that are about as dense. A learned potential proposed the defect's forms and the hops between them, some of several atoms at once, from 4.5 Å into the Mo, where heights are negative, to 1.0 Å beyond the interface. The guest wasn't tried on the sites of the Ru or inside that, where it may lie lower. An optimiser of ours then relaxed on r²SCAN's forces the forms that might be lowest, and the forms and saddles of the lowest routes, aiming at 0.03 eV/Å, on 4 k-points and with a Gaussian smearing of 0.25 eV. Those runs had no spin. It passed by those of the host's hops that the potential, corrected by the case's DFT results, put about 0.3 eV or more under their route's top. Hops in which atoms pass from site to site in a ring round the cell were left out. Each relaxed hop was traced from end to end, in steps that move no atom by more than about 1 Å, so a short one may have no points but its ends and its top. No frequencies were calculated. Each energy is a single point on 24 k-points, with a search for lower electronic states, extrapolated from a smearing of 0.15 eV. There the program solves a few k-points and interpolates to the rest, and the search's trials take a coarser mesh. The other methods are such single points on r²SCAN's deciding structures, on 24 k-points, scaled to their own volume of Mo: PBEsol (360 eV, lengths × 0.9932) and RPBE (360 eV, lengths × 1.008). Lengths, charges and moments are r²SCAN's. A route is a chain of hops that carries Ti on without end, at least partly along the named direction, and its migration barrier is its highest point over that defect's lowest form. A guest and its vacancy or extra atom travel together, within about half the cell's width, so routes on which they part are left out. Each activation energy counts from the lowest state in its own cell, so where the interface binds the mover it can have a higher one than the crystal and still carry more. An activation energy adds the cost of forming that defect from the lowest state of Ti in the same cell, with the host's atoms taken from or given to the perfect crystal.", "known_errors": "In random cases without a gap, a second search, twice as hard and on another potential, changed the easiest direction's value by 0.03 eV on average (2% of the mean value), and by over 0.1 eV in 4 of 32, and the other direction's by 0.02 eV on average (1% of the mean value), and by over 0.1 eV in 3 of 32. In tests, mostly of metals' grain boundaries, a new search in a cell of about twice the area changed the easiest direction's value by 0.15 eV on average (8% of the mean value), and by over 0.1 eV in 7 of 12, and the other direction's by 0.13 eV on average (6% of the mean value), and by over 0.1 eV in 3 of 11. One ordered boundary or interface at 0 K isn't a real one, which is more disordered and has many routes.", "lab_check": "This sort missed its lab check, of activation energies along wires' interfaces. Differences between liners or caps were off by 0.39 eV, or 128% of their measured size. Real liners and caps are often amorphous, and ours are crystals.", "clean_interface": {"method": "r²SCAN", "surface_cells_of_wire_and_partner": [15, 16], "angle_between_their_shortest_lattice_vectors_deg": 24.7, "wire_strain_percent": 0, "partner_principal_strains_percent": [3.0, 0.9], "wire_thickness_A": 13.3, "partner_thickness_A": 8.6, "wire_atoms_in_a_full_layer": 15, "wire_atoms_added_at_the_interface": 0, "wires_outer_layers": [{"atoms": 15, "spacing_from_the_partners_first_layer_A": 2.27}], "pairs_across_the_interface": {"Mo-Ru": {"shortest_A": 2.43, "within_3.6_A": {"pairs_per_nm2": 51.3, "mean_A": 2.94}}}, "work_of_separation_J_m2": 4.95, "work_of_parting_one_layer_within_the_wire_J_m2": 5.99, "found_by": "learned potentials' searches over translations and the number of the wire's atoms, with the lowest forms relaxed in r²SCAN. The orientation and termination were chosen, and the interface was kept sharp."}, "in_the_perfect_crystal": [{"defect": "Ti on a site", "searched": {"PET-MAD": {"starts": 5, "forms": 1}, "r²SCAN": {"forms": 1}}, "forms": [{"form": "A", "Ti": {"neighbours_A": {"Mo": [2.74, 2.74, 2.74, 2.74, 2.74, 2.74, 2.74, 2.74, 3.14, 3.14, 3.14, 3.14, 3.14, 3.14]}, "next_atom_beyond_those_A": 4.46, "Voronoi_volume_A3": 15.8, "from_the_nearest_Mo_site_A": 0.0, "Bader_charge_e": 1.2}, "over_the_lowest_form_eV": {"r²SCAN": 0.0}}], "lowest_form_over_the_lowest_state_of_Ti_here_eV": {"r²SCAN": 0.0, "PBEsol": 0.0, "RPBE": 0.0}}, {"defect": "Ti in place of Mo, with one Mo vacancy", "searched": {"PET-MAD": {"starts": 25, "forms": 8, "paths": 19}, "r²SCAN": {"forms": 7, "paths": 3}}, "forms": [{"form": "A", "Ti": {"neighbours_A": {"Mo": [2.74, 2.74, 2.74, 2.74, 2.74, 2.74, 2.75, 2.75, 3.14, 3.14, 3.14, 3.14, 3.15, 3.15]}, "next_atom_beyond_those_A": 4.46, "Voronoi_volume_A3": 15.8, "from_the_nearest_Mo_site_A": 0.0, "Bader_charge_e": 1.21}, "emptiest_Mo_site_before_it_was_emptied": {"neighbours_A": {"Mo": [2.73, 2.73, 2.73, 2.73, 2.73, 2.73, 2.73, 2.73, 3.15, 3.15, 3.15, 3.15, 3.15, 3.15]}, "next_atom_beyond_those_A": 4.46, "Voronoi_volume_A3": 15.6}, "nearest_atom_to_that_site_now_A": 2.71, "Ti_to_that_A": 6.86, "over_the_lowest_form_eV": {"r²SCAN": 0.0}}, {"form": "B", "Ti": {"neighbours_A": {"Mo": [2.74, 2.74, 2.74, 2.74, 2.74, 2.74, 2.74, 2.74, 3.14, 3.14, 3.14, 3.14, 3.17, 3.17]}, "next_atom_beyond_those_A": 4.46, "Voronoi_volume_A3": 15.8, "from_the_nearest_Mo_site_A": 0.0, "Bader_charge_e": 1.19}, "emptiest_Mo_site_before_it_was_emptied": {"neighbours_A": {"Mo": [2.73, 2.73, 2.73, 2.73, 2.73, 2.73, 2.73, 2.73, 3.15, 3.15, 3.15, 3.15, 3.15, 3.15]}, "next_atom_beyond_those_A": 4.46, "Voronoi_volume_A3": 15.6}, "nearest_atom_to_that_site_now_A": 2.71, "Ti_to_that_A": 6.3, "over_the_lowest_form_eV": {"r²SCAN": 0.02}}, {"form": "C", "Ti": {"neighbours_A": {"Mo": [2.74, 2.74, 2.74, 2.74, 2.74, 2.74, 2.75, 2.75, 3.13, 3.13, 3.13, 3.13, 3.15, 3.15]}, "next_atom_beyond_those_A": 4.45, "Voronoi_volume_A3": 15.8, "from_the_nearest_Mo_site_A": 0.01, "Bader_charge_e": 1.21}, "emptiest_Mo_site_before_it_was_emptied": {"neighbours_A": {"Mo": [2.73, 2.73, 2.73, 2.73, 2.73, 2.73, 2.73, 2.73, 3.15, 3.15, 3.15, 3.15, 3.15, 3.15]}, "next_atom_beyond_those_A": 4.46, "Voronoi_volume_A3": 15.6}, "nearest_atom_to_that_site_now_A": 2.7, "Ti_to_that_A": 4.45, "over_the_lowest_form_eV": {"r²SCAN": 0.05}}, {"form": "D", "Ti": {"neighbours_A": {"Mo": [2.72, 2.72, 2.72, 2.76, 2.76, 2.76, 2.82, 3.09, 3.09, 3.09, 3.18, 3.18, 3.18]}, "next_atom_beyond_those_A": 4.36, "Voronoi_volume_A3": 17.5, "from_the_nearest_Mo_site_A": 0.09, "Bader_charge_e": 1.21}, "emptiest_Mo_site_before_it_was_emptied": {"neighbours_A": {"Mo": [2.73, 2.73, 2.73, 2.73, 2.73, 2.73, 2.73, 2.73, 3.15, 3.15, 3.15, 3.15, 3.15, 3.15]}, "next_atom_beyond_those_A": 4.46, "Voronoi_volume_A3": 15.6}, "nearest_atom_to_that_site_now_A": 2.64, "Ti_to_that_A": 2.64, "over_the_lowest_form_eV": {"r²SCAN": 0.14}}], "lowest_form_over_the_lowest_state_of_Ti_here_eV": {"r²SCAN": 3.07, "PBEsol": 2.99, "RPBE": 2.77}, "main_hops": [{"hop": 1, "between_forms": ["D", "D"], "atoms_that_move_A": [["Ti", 2.55]], "Ti_at_the_top": {"neighbours_A": {"Mo": [2.69, 2.69, 2.69, 2.69, 2.69, 2.69]}, "next_atom_beyond_those_A": 3.38, "Voronoi_volume_A3": 19.6, "Bader_charge_e": 1.18}, "top_over_its_two_ends_eV": {"r²SCAN": [1.12, 1.12]}, "top_over_the_lowest_form_eV": {"r²SCAN": 1.26}}, {"hop": 2, "between_forms": ["C", "D"], "atoms_that_move_A": [["Mo", 2.68]], "Mo_at_the_top": {"neighbours_A": {"Mo": [2.65, 2.65, 2.66, 2.69, 2.69, 2.7]}, "next_atom_beyond_those_A": 3.22, "Voronoi_volume_A3": 19.3, "Bader_charge_e": 0.09}, "top_over_its_two_ends_eV": {"r²SCAN": [1.44, 1.35]}, "top_over_the_lowest_form_eV": {"r²SCAN": 1.49}}], "lowest_route_in_any_direction": {"hops_in_a_repeat": 7, "repeat_A": 2.74, "highest_hop": 2, "migration_barrier_eV": {"r²SCAN": 1.49, "PBEsol": 1.4, "RPBE": 1.32}}}, {"defect": "Ti as an interstitial, or on a site beside an interstitial Mo atom", "not_calculated": "The learned potential put this defect's forms, and any routes that it found, over 1 eV above another's."}], "at_the_interface": [{"defect": "Ti on a site", "searched": {"PET-MAD": {"starts": 34, "forms": 18}, "r²SCAN": {"forms": 6}}, "forms": [{"form": "A", "Ti": {"height_A": -1.06, "neighbours_A": {"Ru": [2.55, 2.68, 3.13, 3.24], "Mo": [2.73, 2.75, 2.77, 2.8, 2.83, 2.86, 3.08, 3.13, 3.17, 3.2]}, "next_atom_beyond_those_A": 4.16, "Voronoi_volume_A3": 16.0, "from_the_nearest_Mo_site_A": 0.06, "Bader_charge_e": 1.28}, "over_the_lowest_form_eV": {"r²SCAN": 0.0}}, {"form": "B", "Ti": {"height_A": -1.08, "neighbours_A": {"Ru": [2.42, 2.94, 3.1], "Mo": [2.7, 2.73, 2.79, 2.79, 2.8, 2.81, 3.06, 3.15]}, "next_atom_beyond_those_A": 3.2, "Voronoi_volume_A3": 15.9, "from_the_nearest_Mo_site_A": 0.05, "Bader_charge_e": 1.25}, "over_the_lowest_form_eV": {"r²SCAN": 0.06}}], "lowest_form_over_the_lowest_state_of_Ti_here_eV": {"r²SCAN": 0.0, "PBEsol": 0.0, "RPBE": 0.0}}, {"defect": "Ti in place of Mo, with one Mo vacancy", "searched": {"PET-MAD": {"starts": 292, "forms": 272, "paths": 341}, "r²SCAN": {"forms": 21, "paths": 9, "further_tops_looked_at": 3}}, "forms": [{"form": "A", "Ti": {"height_A": -1.09, "neighbours_A": {"Ru": [2.38, 3.11, 3.15], "Mo": [2.69, 2.74, 2.76, 2.78, 2.81, 2.85, 3.08, 3.09]}, "next_atom_beyond_those_A": 3.23, "Voronoi_volume_A3": 16.1, "from_the_nearest_Mo_site_A": 0.15, "Bader_charge_e": 1.24}, "emptiest_Mo_site_before_it_was_emptied": {"height_A": -1.14, "neighbours_A": {"Ru": [2.43], "Mo": [2.65, 2.69, 2.75, 2.75, 2.76, 2.82, 3.04, 3.1]}, "next_atom_beyond_those_A": 3.19, "Voronoi_volume_A3": 15.9}, "nearest_atom_to_that_site_now_A": 2.26, "Ti_to_that_A": 5.04, "over_the_lowest_form_eV": {"r²SCAN": 0.0}}, {"form": "B", "Ti": {"height_A": -1.07, "neighbours_A": {"Ru": [2.43, 2.81, 3.13], "Mo": [2.7, 2.72, 2.77, 2.85, 2.93, 3.03, 3.11]}, "next_atom_beyond_those_A": 3.21, "Voronoi_volume_A3": 17.5, "from_the_nearest_Mo_site_A": 0.19, "Bader_charge_e": 1.28}, "emptiest_Mo_site_before_it_was_emptied": {"height_A": -1.14, "neighbours_A": {"Ru": [2.43], "Mo": [2.65, 2.69, 2.75, 2.75, 2.76, 2.82, 3.04, 3.1]}, "next_atom_beyond_those_A": 3.19, "Voronoi_volume_A3": 15.9}, "nearest_atom_to_that_site_now_A": 2.26, "Ti_to_that_A": 2.61, "over_the_lowest_form_eV": {"r²SCAN": 0.05}}, {"form": "C", "Ti": {"height_A": -1.08, "neighbours_A": {"Ru": [2.38, 3.04, 3.12], "Mo": [2.7, 2.71, 2.75, 2.81, 2.83, 2.85, 3.0, 3.14]}, "next_atom_beyond_those_A": 3.18, "Voronoi_volume_A3": 15.9, "from_the_nearest_Mo_site_A": 0.12, "Bader_charge_e": 1.24}, "emptiest_Mo_site_before_it_was_emptied": {"height_A": -1.14, "neighbours_A": {"Ru": [2.43], "Mo": [2.65, 2.69, 2.75, 2.75, 2.76, 2.82, 3.04, 3.1]}, "next_atom_beyond_those_A": 3.19, "Voronoi_volume_A3": 15.9}, "nearest_atom_to_that_site_now_A": 2.26, "Ti_to_that_A": 5.74, "over_the_lowest_form_eV": {"r²SCAN": 0.07}}, {"form": "D", "Ti": {"height_A": -1.04, "neighbours_A": {"Ru": [2.49, 2.78, 2.82], "Mo": [2.73, 2.8, 2.8, 2.81, 2.89, 3.08, 3.09, 3.1, 3.28]}, "next_atom_beyond_those_A": 3.76, "Voronoi_volume_A3": 17.5, "from_the_nearest_Mo_site_A": 0.21, "Bader_charge_e": 1.3}, "emptiest_Mo_site_before_it_was_emptied": {"height_A": -1.13, "neighbours_A": {"Ru": [2.51, 2.93, 3.03], "Mo": [2.68, 2.69, 2.71, 2.72, 2.75, 2.76, 3.12, 3.14, 3.2, 3.23]}, "next_atom_beyond_those_A": 3.53, "Voronoi_volume_A3": 15.6}, "nearest_atom_to_that_site_now_A": 2.38, "Ti_to_that_A": 2.54, "over_the_lowest_form_eV": {"r²SCAN": 0.57}}, {"form": "E", "Ti": {"height_A": -1.05, "neighbours_A": {"Ru": [2.52, 2.61, 2.93], "Mo": [2.77, 2.77, 2.81, 2.83, 2.84, 2.93, 3.12, 3.21, 3.24]}, "next_atom_beyond_those_A": 3.6, "Voronoi_volume_A3": 16.8, "from_the_nearest_Mo_site_A": 0.11, "Bader_charge_e": 1.26}, "emptiest_Mo_site_before_it_was_emptied": {"height_A": -1.15, "neighbours_A": {"Ru": [2.61, 2.82, 2.87], "Mo": [2.65, 2.68, 2.71, 2.72, 2.72, 2.73, 3.12, 3.15, 3.2, 3.21]}, "next_atom_beyond_those_A": 3.62, "Voronoi_volume_A3": 15.3}, "nearest_atom_to_that_site_now_A": 2.44, "Ti_to_that_A": 2.64, "over_the_lowest_form_eV": {"r²SCAN": 0.66}}, {"form": "F", "Ti": {"height_A": -1.08, "neighbours_A": {"Ru": [2.55, 2.71, 2.91], "Mo": [2.73, 2.76, 2.78, 2.8, 2.8, 2.8, 3.05, 3.16, 3.17, 3.18]}, "next_atom_beyond_those_A": 3.67, "Voronoi_volume_A3": 15.8, "from_the_nearest_Mo_site_A": 0.06, "Bader_charge_e": 1.28}, "emptiest_Mo_site_before_it_was_emptied": {"height_A": -1.17, "neighbours_A": {"Ru": [2.52, 2.91, 2.91], "Mo": [2.69, 2.73, 2.75, 2.75, 2.76, 2.76, 3.0, 3.13, 3.13, 3.19]}, "next_atom_beyond_those_A": 3.83, "Voronoi_volume_A3": 15.6}, "nearest_atom_to_that_site_now_A": 2.49, "Ti_to_that_A": 4.45, "over_the_lowest_form_eV": {"r²SCAN": 0.67}}, {"form": "G", "Ti": {"height_A": -1.05, "neighbours_A": {"Ru": [2.5, 2.76, 2.9], "Mo": [2.71, 2.72, 2.74, 2.81, 2.87, 3.12, 3.14, 3.2]}, "next_atom_beyond_those_A": 3.3, "Voronoi_volume_A3": 17.2, "from_the_nearest_Mo_site_A": 0.18, "Bader_charge_e": 1.26}, "emptiest_Mo_site_before_it_was_emptied": {"height_A": -1.13, "neighbours_A": {"Ru": [2.57, 2.77, 2.97], "Mo": [2.72, 2.72, 2.72, 2.75, 2.75, 2.76, 3.04, 3.14, 3.16, 3.21]}, "next_atom_beyond_those_A": 3.71, "Voronoi_volume_A3": 15.5}, "nearest_atom_to_that_site_now_A": 2.5, "Ti_to_that_A": 2.61, "over_the_lowest_form_eV": {"r²SCAN": 0.86}}], "lowest_form_over_the_lowest_state_of_Ti_here_eV": {"r²SCAN": 1.99, "PBEsol": 1.97, "RPBE": 1.76}, "main_hops": [{"hop": 1, "between_forms": ["E", "G"], "atoms_that_move_A": [["Ti", 2.54]], "Ti_at_the_top": {"height_A": -1.0, "neighbours_A": {"Ru": [2.33, 3.01, 3.04], "Mo": [2.63, 2.69, 2.77, 2.84]}, "next_atom_beyond_those_A": 3.23, "Voronoi_volume_A3": 19.2, "Bader_charge_e": 1.25}, "top_over_its_two_ends_eV": {"r²SCAN": [0.92, 0.72]}, "top_over_the_lowest_form_eV": {"r²SCAN": 1.58}}, {"hop": 2, "between_forms": ["D", "F"], "atoms_that_move_A": [["Mo", 2.72]], "Mo_at_the_top": {"height_A": -1.04, "neighbours_A": {"Ru": [2.39, 2.96, 3.03], "Mo": [2.61, 2.66, 2.69, 2.87], "Ti": [3.04]}, "next_atom_beyond_those_A": 3.36, "Voronoi_volume_A3": 18.7, "Bader_charge_e": 0.29}, "top_over_its_two_ends_eV": {"r²SCAN": [1.1, 1.01]}, "top_over_the_lowest_form_eV": {"r²SCAN": 1.68}}], "lowest_route_along_[-111]": {"hops_in_a_repeat": 27, "repeat_A": {"[-111]": 11.82, "[1-12]": 2.57}, "highest_hop": 2, "migration_barrier_eV": {"r²SCAN": 1.68, "PBEsol": 1.67, "RPBE": 1.56}}, "lowest_route_along_[1-12]": {"hops_in_a_repeat": 27, "repeat_A": {"[-111]": 11.82, "[1-12]": 2.57}, "highest_hop": 2, "migration_barrier_eV": {"r²SCAN": 1.68, "PBEsol": 1.67, "RPBE": 1.56}}}, {"defect": "Ti as an interstitial, or on a site beside an interstitial Mo atom", "not_calculated": "The learned potential put this defect's forms, and any routes that it found, over 1 eV above another's."}], "result": {"in the perfect crystal": {"carried_in_r²SCAN_by": "Ti in place of Mo, with one Mo vacancy", "activation_energy_eV": {"r²SCAN": 4.56, "PBEsol": 4.38, "RPBE": 4.09}}, "along [-111]": {"carried_in_r²SCAN_by": "Ti in place of Mo, with one Mo vacancy", "activation_energy_eV": {"r²SCAN": 3.66, "PBEsol": 3.65, "RPBE": 3.33}}, "along [1-12]": {"carried_in_r²SCAN_by": "Ti in place of Mo, with one Mo vacancy", "activation_energy_eV": {"r²SCAN": 3.66, "PBEsol": 3.65, "RPBE": 3.33}}, "segregation_energy_eV_negative_if_bound": {"r²SCAN": -0.11, "PBEsol": -0.05, "RPBE": -0.08}, "easiest_top_over_the_lowest_state_in_the_perfect_crystal_eV": {"r²SCAN": 3.56, "PBEsol": 3.6, "RPBE": 3.25}, "easiest_direction_less_the_perfect_crystal_eV": {"r²SCAN": -0.89, "PBEsol": -0.74, "RPBE": -0.77}, "agreement": "The methods agree on the sign. In r²SCAN, PBEsol and RPBE the activation energy is lower along the interface. They span 0.15 eV, or 17% of the largest.", "with_the_segregation_energy_counted": {"about": "That difference plus the segregation energy is the change in the activation energy of the flux of Ti, while it's dilute and in equilibrium with the perfect crystal. A strongly bound one soon fills its sites, and then gains less.", "easiest_direction_less_the_perfect_crystal_eV": {"r²SCAN": -1.0, "PBEsol": -0.78, "RPBE": -0.85}, "agreement": "The methods agree on the sign. In r²SCAN, PBEsol and RPBE that flux has a lower activation energy along the interface. They span 0.22 eV, or 22% of the largest."}, "log10_rates": {"about": "The common logarithm of (kT/h) exp(−E/kT), per second, with that activation energy as E. The prefactor is assumed, and entropies and correlation are left out, so it may be off by a few powers of ten.", "at_100_C": {"easiest direction": {"r²SCAN": -36.5, "PBEsol": -36.4, "RPBE": -32.1, "spread": 4.4}, "perfect crystal": {"r²SCAN": -48.7, "PBEsol": -46.3, "RPBE": -42.3, "spread": 6.4}}, "at_400_C": {"easiest direction": {"r²SCAN": -14.3, "PBEsol": -14.2, "RPBE": -11.8, "spread": 2.5}, "perfect crystal": {"r²SCAN": -21.0, "PBEsol": -19.6, "RPBE": -17.5, "spread": 3.5}}}}, "structures": {"of": "Ti in place of Mo, with one Mo vacancy, at the interface, relaxed in r²SCAN", "cell_A": [[-5.4571, -7.7175, 0.0], [11.8238, -2.5725, 0.0], [-0.0549, -0.0776, 21.9907]], "interface_at_z_A": 11.0, "symbols": "Ru Ru Ru Ru Ru Ru Ru Ru Ru Ru Ru Ru Ru Ru Ru Ru Mo Mo Mo Mo Mo Mo Mo Mo Mo Mo Mo Mo Mo Mo Mo Ru Ru Ru Ru Ru Ru Ru Ru Ru Ru Ru Ru Ru Ru Ru Ru Ru Ru Ru Ru Ru Ru Ru Ru Ru Ru Ru Ru Ru Ru Ru Ru Ru Ru Ru Ru Ru Ru Ru Ru Ru Ru Ru Ru Ru Ru Ru Ru Mo Mo Mo Mo Mo Mo Mo Mo Mo Mo Mo Mo Mo Mo Mo Mo Mo Mo Mo Mo Mo Mo Mo Mo Mo Mo Mo Mo Mo Mo Mo Mo Mo Mo Mo Mo Mo Mo Mo Mo Mo Mo Mo Mo Mo Mo Mo Mo Mo Mo Mo Mo Mo Mo Mo Mo Mo Mo Mo Mo Mo Mo Mo Mo Mo Mo Mo Mo Mo Mo Mo Mo Mo Ti", "lowest_form_A": [[-4.12, 8.64, 18.44], [-11.72, 2.64, 18.4], [0.66, 8.27, 18.49], [-7.13, 1.98, 18.39], [-9.25, 3.71, 18.49], [0.15, 2.76, 18.44], [-2.31, 1.55, 18.52], [-4.58, 3.24, 18.42], [-6.79, 4.8, 18.42], [2.68, 3.8, 18.52], [-1.99, 4.21, 18.43], [-4.28, 6.01, 18.56], [-6.74, 7.57, 18.43], [3.0, 6.54, 18.44], [0.48, 5.59, 18.4], [-1.85, 7.04, 18.44], [-9.6, 2.37, 20.7], [1.36, 2.37, 20.7], [-6.78, 2.48, 20.73], [-7.78, 4.97, 20.73], [3.18, 4.98, 20.74], [-4.1, 2.36, 20.73], [-5.05, 4.92, 20.72], [-5.85, 7.53, 20.72], [4.89, 7.47, 20.71], [-1.38, 2.41, 20.74], [-2.33, 5.04, 20.72], [-3.19, 7.56, 20.73], [0.4, 4.86, 20.71], [-0.48, 7.5, 20.7], [2.23, 7.55, 20.7], [-2.59, 8.33, 12.15], [-10.23, 2.44, 12.11], [2.27, 7.93, 12.03], [-5.53, 1.96, 12.15], [-7.64, 3.45, 12.14], [1.77, 2.5, 12.05], [-0.69, 1.36, 12.14], [-2.98, 2.93, 12.16], [-5.19, 4.66, 12.08], [-7.61, 6.16, 12.17], [-0.44, 4.16, 12.05], [-2.66, 5.66, 12.08], [-5.06, 7.36, 12.14], [-7.13, 8.91, 12.18], [2.05, 5.27, 12.12], [-0.18, 6.88, 12.11], [-4.14, 8.65, 14.25], [0.02, -0.01, 14.26], [0.69, 8.19, 14.24], [-7.09, 2.0, 14.23], [-9.29, 3.68, 14.26], [0.2, 2.72, 14.21], [-2.29, 1.53, 14.27], [-4.55, 3.2, 14.24], [-6.8, 4.78, 14.24], [2.69, 3.81, 14.28], [-2.02, 4.26, 14.2], [-4.29, 5.94, 14.26], [-6.63, 7.48, 14.27], [2.98, 6.55, 14.24], [0.46, 5.42, 14.18], [-1.81, 6.98, 14.24], [-2.55, 8.43, 16.3], [-10.19, 2.4, 16.3], [2.25, 7.98, 16.32], [-5.49, 1.91, 16.33], [-7.72, 3.49, 16.33], [1.77, 2.52, 16.31], [-0.71, 1.44, 16.33], [-2.98, 3.0, 16.34], [-5.21, 4.67, 16.3], [-7.54, 6.2, 16.35], [-0.44, 4.18, 16.33], [-2.72, 5.71, 16.32], [-5.05, 7.36, 16.34], [4.56, 6.43, 16.34], [2.05, 5.27, 16.33], [-0.24, 6.92, 16.29], [-4.98, 8.92, 0.96], [0.47, 1.18, 0.96], [-2.24, 8.92, 0.96], [-8.62, 3.77, 0.95], [2.29, 3.76, 0.96], [-4.98, 1.19, 0.95], [-5.88, 3.77, 0.99], [-6.79, 6.34, 0.97], [4.11, 6.33, 0.97], [-2.25, 1.19, 0.96], [-3.16, 3.77, 0.97], [-4.07, 6.35, 0.97], [-0.43, 3.76, 0.97], [-1.34, 6.34, 0.96], [1.38, 6.33, 0.96], [-5.89, 7.65, 3.2], [5.01, 7.64, 3.19], [-3.16, 7.65, 3.19], [-9.53, 2.5, 3.2], [1.38, 2.49, 3.19], [-0.43, 7.64, 3.2], [-6.8, 2.5, 3.19], [-7.72, 5.08, 3.2], [3.2, 5.07, 3.2], [2.29, 7.64, 3.19], [-4.07, 2.5, 3.2], [-4.98, 5.07, 3.2], [-1.34, 2.5, 3.2], [-2.25, 5.08, 3.19], [0.47, 5.07, 3.19], [-6.8, 6.38, 5.43], [4.11, 6.37, 5.43], [-4.08, 6.38, 5.44], [-4.99, 8.95, 5.42], [0.47, 1.23, 5.43], [-1.35, 6.38, 5.42], [-2.26, 8.96, 5.43], [-8.63, 3.81, 5.44], [2.29, 3.8, 5.43], [1.38, 6.37, 5.43], [-4.99, 1.23, 5.42], [-5.9, 3.81, 5.42], [-2.26, 1.23, 5.43], [-3.17, 3.8, 5.42], [-0.44, 3.8, 5.42], [-7.72, 5.11, 7.66], [3.19, 5.1, 7.65], [-4.99, 5.11, 7.65], [-5.92, 7.69, 7.67], [5.01, 7.69, 7.66], [-2.24, 5.1, 7.66], [-3.17, 7.69, 7.65], [-9.54, 2.54, 7.66], [1.34, 2.56, 7.67], [0.44, 5.09, 7.67], [-0.45, 7.68, 7.64], [-6.8, 2.53, 7.63], [2.3, 7.67, 7.65], [-4.07, 2.54, 7.64], [-8.7, 3.84, 9.87], [2.29, 3.84, 9.88], [-5.91, 3.79, 9.84], [-6.75, 6.41, 9.89], [-3.14, 3.89, 9.86], [-4.09, 6.39, 9.89], [-5.0, 8.95, 9.89], [0.45, 1.33, 9.86], [-1.34, 2.55, 7.67], [-1.39, 6.43, 9.86], [-2.21, 9.06, 9.86], [1.28, 6.36, 9.84], [-4.96, 1.19, 9.86], [-2.25, 1.36, 9.88], [3.98, 6.43, 9.91]], "top_of_the_easiest_route_A": [[-4.12, 8.64, 18.44], [-11.72, 2.64, 18.4], [0.66, 8.27, 18.49], [-7.13, 1.98, 18.39], [-9.25, 3.71, 18.49], [0.15, 2.76, 18.44], [-2.31, 1.55, 18.52], [-4.58, 3.24, 18.42], [-6.79, 4.8, 18.42], [2.68, 3.8, 18.52], [-1.99, 4.21, 18.43], [-4.28, 6.01, 18.56], [-6.74, 7.57, 18.43], [3.0, 6.54, 18.44], [0.48, 5.59, 18.4], [-1.85, 7.04, 18.44], [-9.6, 2.37, 20.7], [1.36, 2.37, 20.7], [-6.78, 2.48, 20.73], [-7.78, 4.97, 20.73], [3.18, 4.98, 20.74], [-4.1, 2.36, 20.73], [-5.05, 4.92, 20.72], [-5.85, 7.53, 20.72], [4.89, 7.47, 20.71], [-1.38, 2.41, 20.74], [-2.33, 5.04, 20.72], [-3.19, 7.56, 20.73], [0.4, 4.86, 20.71], [-0.48, 7.5, 20.7], [2.23, 7.55, 20.7], [-2.66, 8.35, 12.11], [-10.35, 2.44, 12.13], [2.24, 7.93, 12.04], [-5.62, 1.92, 12.16], [-7.84, 3.38, 12.2], [1.73, 2.48, 12.01], [-0.7, 1.35, 12.11], [-3.08, 2.93, 12.12], [-5.25, 4.64, 11.92], [-7.61, 6.15, 12.15], [-0.59, 4.2, 12.21], [-2.78, 5.66, 12.13], [-5.11, 7.32, 12.16], [-7.28, 8.87, 12.23], [1.96, 5.28, 12.11], [-0.19, 6.87, 12.12], [-4.18, 8.64, 14.25], [-0.04, -0.02, 14.26], [0.65, 8.2, 14.23], [-7.14, 1.99, 14.25], [-9.37, 3.68, 14.27], [0.18, 2.7, 14.23], [-2.32, 1.54, 14.26], [-4.63, 3.2, 14.2], [-6.84, 4.75, 14.21], [2.65, 3.8, 14.26], [-2.13, 4.26, 14.27], [-4.37, 5.89, 14.22], [-6.66, 7.46, 14.28], [2.92, 6.55, 14.24], [0.43, 5.44, 14.25], [-1.86, 6.99, 14.23], [-2.58, 8.43, 16.3], [-10.22, 2.38, 16.31], [2.23, 7.98, 16.31], [-5.51, 1.91, 16.33], [-7.75, 3.49, 16.32], [1.75, 2.53, 16.32], [-0.74, 1.43, 16.33], [-3.02, 2.98, 16.34], [-5.25, 4.65, 16.29], [-7.57, 6.19, 16.34], [-0.48, 4.17, 16.34], [-2.77, 5.72, 16.33], [-5.07, 7.34, 16.34], [4.53, 6.42, 16.34], [2.04, 5.26, 16.34], [-0.27, 6.93, 16.29], [-4.94, 8.93, 0.95], [0.51, 1.2, 0.96], [-2.21, 8.93, 0.96], [-8.59, 3.78, 0.95], [2.33, 3.78, 0.96], [-4.94, 1.2, 0.95], [-5.85, 3.79, 0.99], [-6.75, 6.36, 0.97], [4.15, 6.35, 0.97], [-2.22, 1.2, 0.96], [-3.13, 3.79, 0.97], [-4.03, 6.36, 0.97], [-0.4, 3.78, 0.97], [-1.3, 6.35, 0.95], [1.42, 6.34, 0.96], [-5.82, 7.67, 3.19], [5.09, 7.67, 3.18], [-3.09, 7.68, 3.19], [-9.46, 2.53, 3.2], [1.45, 2.52, 3.19], [-0.37, 7.67, 3.19], [-6.73, 2.53, 3.18], [-7.64, 5.1, 3.19], [3.27, 5.1, 3.19], [2.36, 7.67, 3.19], [-4.0, 2.52, 3.19], [-4.91, 5.1, 3.2], [-1.28, 2.52, 3.2], [-2.19, 5.1, 3.2], [0.54, 5.1, 3.18], [-6.7, 6.43, 5.42], [4.21, 6.42, 5.43], [-3.98, 6.41, 5.44], [-4.88, 8.99, 5.43], [0.58, 1.27, 5.43], [-1.25, 6.41, 5.43], [-2.16, 8.98, 5.41], [-8.52, 3.83, 5.4], [2.39, 3.85, 5.41], [1.48, 6.42, 5.41], [-4.88, 1.27, 5.41], [-5.79, 3.84, 5.42], [-2.16, 1.28, 5.43], [-3.07, 3.85, 5.43], [-0.33, 3.84, 5.43], [-7.57, 5.21, 7.61], [3.33, 5.19, 7.64], [-4.89, 5.14, 7.71], [-5.76, 7.76, 7.65], [5.16, 7.74, 7.65], [-2.14, 5.16, 7.65], [-3.04, 7.73, 7.64], [-9.37, 2.6, 7.68], [1.55, 2.57, 7.64], [0.61, 5.15, 7.66], [-0.32, 7.73, 7.64], [-6.66, 2.58, 7.62], [2.4, 7.75, 7.63], [-3.96, 2.6, 7.66], [-1.2, 2.58, 7.64], [-7.39, 4.08, 9.96], [-6.58, 6.61, 9.89], [4.17, 6.58, 9.86], [-2.97, 3.95, 9.84], [-3.95, 6.43, 9.89], [-4.8, 9.02, 9.88], [0.73, 1.31, 9.84], [-0.24, 3.83, 9.86], [-1.25, 6.45, 9.89], [-2.06, 9.11, 9.83], [1.49, 6.52, 9.83], [-4.86, 1.33, 9.87], [-2.14, 1.36, 9.87], [2.51, 3.86, 9.93]]}, "run_times": ["search for forms and paths on the learned potential PET-MAD, 15 runs (127 to 154 atoms): 1 to 3,904 s each on 8 vCPUs (AMD EPYC, AMD EPYC 9755, Intel Xeon).", "search for forms and paths on the learned potential PET-MAD, 2 runs (153 to 155 atoms): 2,656 to 17,071 s each on 16 vCPUs (AMD EPYC 9755, AMD EPYC 9845).", "force constants on the learned potential PET-MAD, from which DFT's optimiser starts, 13 runs (153 to 154 atoms): 52 to 460 s each on 8 vCPUs (AMD EPYC 9755).", "r²SCAN relaxations of forms, paths and saddles in the DFT code, 14 runs (153 to 154 atoms): 15 to 100 s each on one H100.", "r²SCAN single point, with a search for lower electronic states, in the DFT code, 12 runs (127 to 154 atoms): 36 to 73 s each on one H100.", "PBEsol stresses of the perfect crystal, for its lattice, in the DFT code (1 atoms): 5 s on 16 vCPUs (AMD EPYC).", "PBEsol single point, with a search for lower electronic states, in the DFT code, 9 runs (127 to 154 atoms): 23 to 40 s each on one H100.", "RPBE stresses of the perfect crystal, for its lattice, in the DFT code (1 atoms): 4 s on 16 vCPUs (AMD EPYC).", "RPBE single point, with a search for lower electronic states, in the DFT code, 9 runs (127 to 154 atoms): 17 to 44 s each on one H100.", "r²SCAN single point, with a search for lower electronic states, in the DFT code, 7 runs (127 to 154 atoms): 33 to 64 s each on one H200.", "PBEsol single point, with a search for lower electronic states, in the DFT code, 2 runs (128 to 154 atoms): 26 to 32 s each on one H200.", "RPBE single point, with a search for lower electronic states, in the DFT code, 2 runs (128 to 154 atoms): 15 to 27 s each on one H200.", "r²SCAN relaxations of forms, paths and saddles in the DFT code, 8 runs (127 to 128 atoms): 226 to 912 s each on 8 vCPUs (AMD EPYC).", "r²SCAN single point, with a search for lower electronic states, in the DFT code (128 atoms): 265 s on 16 vCPUs (AMD EPYC)."]}